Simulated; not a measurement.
{"conductor": "Mo (bcc)", "boundary": "Σ9 (221)[1-10] symmetric tilt boundary", "disorientation_deg": 38.9, "guest": "Ag", "series": ["The resistance that guests add to the Σ9 (221)[1-10] symmetric tilt boundary of Mo (bcc)", "The resistance that Ag adds to conductors' grain boundaries"], "method": "Landauer transmission at zero bias between two semi-infinite perfect crystals, from plane-wave PAW DFT in our DFT code, in r²SCAN, PBEsol and LAK (the meta-GGA of Lebeda, Aschebrock and Kümmel), all on one structure. The junction's potential comes from a slab of 95 atoms, with about 15 Å or more of each crystal, k-points that span 38 Å or more, a Gaussian smearing of 0.1 eV and no search for lower electronic states. Each crystal's potential comes from a bulk run of its own. The plane waves fade out smoothly around 450 eV in r²SCAN, 330 eV in PBEsol and 570 eV in LAK. The conductance per area, G, is averaged over the electrons' energies at 300 K, with the atoms at rest, and is summed over 916 inequivalent k-points in r²SCAN, which the program refined. With G₁ and G₂ the perfect crystals' ballistic conductances, the specific resistance is 1/G − (1/G₁ + 1/G₂)/2, a formula that takes the arriving electrons' directions to be randomised. 1 fΩ m² is 10⁻¹⁵ Ω m². Those sizes and methods are of the cell with 3.36 guests per nm². The clean boundary has the same cutoffs, in its own repeat.", "structure_found_by": "The clean boundary is flat, ordered and at 0 K. 2,427 trials on interatomic potentials, ranked by the learned potential PET-MAD, proposed its forms. r²SCAN relaxed the best in a periodic bicrystal, whose boundaries are about 13 Å apart, and this is the lowest that ended soundly, or the simplest that ties with it. It was then set between two perfect crystals at r²SCAN's lattice, which were held at the offset of that bicrystal's grains, and r²SCAN relaxed the 20 Å between them again, in a slab with about 7 Å or more of each. At 1.12 guests per nm², a learned potential proposed the guest's sites, r²SCAN relaxed 6 of them, and the lowest sound one was taken. Each denser cell starts from that site in a smaller repeat, with no new search, so it needn't be the lowest form at its coverage, and whether it would form wasn't calculated. Every cell was relaxed as a bicrystal with guests at one of its two boundaries, whose grains could part and slide, and then between perfect crystals as the clean one was. The guests are an ordered array, and not a random one. The dilute guest had no moment over 0.1 μB, so no cell has spin.", "tests": "On 15 ordered grain boundaries in 11 conductors, 25 Å of each crystal in the slab changed the resistance by at most 0.5%. Relaxing a region about 10 Å thicker around each of those boundaries changed its resistance by at most 2%. As a second code, SIESTA with TBtrans repeated 200 of our smaller ordered boundaries in PBEsol, on the same structures and by the same formula. Of those, 95 had a guest, and 183 were drawn at random. It gave no result on 2 more. Our DFT code's whole resistance differed from SIESTA's by a median 1.3%, and by at most 20%. In seven null tests, in which the guest was the host's own atom in a shaken supercell, the resistance came within 1.5% of the clean boundary's, and our margin for a real change is twice that. Without the refined run, what the guests add in the main method moved by a median 0.2% of the clean boundary's resistance, and by at most 3%, in 51 cells of 19 cases. A null test at copper's coherent twin was then 3.6% off, so without that run the margin is 7% at a boundary that reflects under a tenth.", "lab_check": "We found no usable measurement of what a known amount of an impurity adds to a boundary's resistance. On elemental metals' clean boundaries this method missed its lab check, as in earlier studies, since real polycrystals resisted up to several times as much.", "the_dilute_site": {"about": "In r²SCAN, PBEsol and RPBE, on r²SCAN's structures, scaled to each method's lattice, at a fixed length and at 0 K. A negative energy favours the boundary over the guest's lowest site in the bulk. In 20 tests, twice the area moved such an energy by about 0.04 eV on average (3 to 6% of the mean size), and by 0.2 eV at most. The lab check above isn't of these energies.", "sort": "in place of Mo", "distance_from_the_boundary's_plane_A": 0.73, "segregation_energy_eV": {"r²SCAN": -1.13, "PBEsol": -1.06, "RPBE": -1.01}}, "by_coverage": [{"guests_per_nm2": 1.12, "guests'_spacing_along_their_rows_and_between_those_A": [9.5, 9.4], "doubts": ["Some of these results are doubtful; see the notes after them."], "results": {"r²SCAN": {"specific_resistance_fOhm_m2": 0.889, "conductance_per_fOhm_m2": 0.5798, "perfect_crystal's_ballistic_conductance_per_fOhm_m2": 1.2, "percent_of_channels_reflected": 51.5, "program's_estimate_of_the_k_sum's_error_in_the_conductance_percent": 0.9}, "PBEsol": {"specific_resistance_fOhm_m2": 0.844, "conductance_per_fOhm_m2": 0.6056, "perfect_crystal's_ballistic_conductance_per_fOhm_m2": 1.24, "percent_of_channels_reflected": 51.1, "program's_estimate_of_the_k_sum's_error_in_the_conductance_percent": 0.8}, "LAK": {"specific_resistance_fOhm_m2": 0.946, "conductance_per_fOhm_m2": 0.5512, "perfect_crystal's_ballistic_conductance_per_fOhm_m2": 1.15, "percent_of_channels_reflected": 52.1, "program's_estimate_of_the_k_sum's_error_in_the_conductance_percent": 0.9}}, "clean_boundary's_specific_resistance_fOhm_m2": {"r²SCAN": 0.894, "PBEsol": 0.846, "LAK": 0.944}, "added_resistance_fOhm_m2": {"r²SCAN": -0.005, "PBEsol": -0.002, "LAK": 0.002}, "added_as_percent_of_the_clean": {"r²SCAN": -1, "PBEsol": 0, "LAK": 0}, "agreement": "The change is within our margin of 3% in every method.", "in_r²SCAN": {"guest's_neighbours_within_1.25_times_its_shortest_bonds_A": {"Mo": [2.59, 2.63, 2.74, 2.84, 2.84, 2.84, 2.89, 2.99, 2.99, 3.03, 3.03]}, "widening_over_the_clean_boundary_A": 0.02, "grains'_slide_from_the_start_A": 0.01, "largest_change_in_a_distance_under_3.5_A_from_the_start_A": 0.01, "guest's_Bader_charge_e": -0.76}, "notes_on_the_results": {"doubts": ["In r²SCAN and PBEsol and LAK this cell or the clean one lacks the second, refined self-consistent run, so their difference is less sure."]}}, {"guests_per_nm2": 3.36, "guests'_spacing_along_their_rows_and_between_those_A": [4.5, 6.7], "doubts": ["Some of these results are doubtful; see the notes after them."], "results": {"r²SCAN": {"specific_resistance_fOhm_m2": 0.918, "conductance_per_fOhm_m2": 0.5705, "perfect_crystal's_ballistic_conductance_per_fOhm_m2": 1.2, "percent_of_channels_reflected": 52.4, "program's_estimate_of_the_k_sum's_error_in_the_conductance_percent": 0.8}, "PBEsol": {"specific_resistance_fOhm_m2": 0.877, "conductance_per_fOhm_m2": 0.5935, "perfect_crystal's_ballistic_conductance_per_fOhm_m2": 1.24, "percent_of_channels_reflected": 52.1, "program's_estimate_of_the_k_sum's_error_in_the_conductance_percent": 0.7}, "LAK": {"specific_resistance_fOhm_m2": 0.97, "conductance_per_fOhm_m2": 0.5436, "perfect_crystal's_ballistic_conductance_per_fOhm_m2": 1.15, "percent_of_channels_reflected": 52.7, "program's_estimate_of_the_k_sum's_error_in_the_conductance_percent": 0.8}}, "clean_boundary's_specific_resistance_fOhm_m2": {"r²SCAN": 0.894, "PBEsol": 0.846, "LAK": 0.944}, "added_resistance_fOhm_m2": {"r²SCAN": 0.024, "PBEsol": 0.031, "LAK": 0.026}, "added_as_percent_of_the_clean": {"r²SCAN": 3, "PBEsol": 4, "LAK": 3}, "agreement": "The change is within our margin of 3% in some of the methods.", "in_r²SCAN": {"guest's_neighbours_within_1.25_times_its_shortest_bonds_A": {"Mo": [2.6, 2.61, 2.75, 2.83, 2.88, 2.88, 2.88, 3.0, 3.0, 3.03, 3.03]}, "widening_over_the_clean_boundary_A": 0.04, "grains'_slide_from_the_start_A": 0.08, "largest_change_in_a_distance_under_3.5_A_from_the_start_A": 0.12, "guest's_Bader_charge_e": -0.77}, "notes_on_the_results": {"doubts": ["In r²SCAN and PBEsol and LAK this cell or the clean one lacks the second, refined self-consistent run, so their difference is less sure.", "In the transmission's longer slab r²SCAN leaves a force of 0.12 eV/Å on a relaxed atom."]}}], "the_boundary": {"about": "In r²SCAN, for the clean boundary in the periodic bicrystal. A bond joins atoms within 3.8 Å. An atom is disturbed if its neighbours lie, as a root mean square, over a tenth of the shortest bond from their places in either grain.", "lattice_constants_A": [3.151, 3.151, 3.151], "energy_J_m2": 2.258, "excess_volume_A3_per_A2": 0.25, "repeat's_area_A2": 29.8, "the_boundary's_plane_is": "no mirror or glide plane", "disturbed_atoms_per_nm2": 33.6, "net_bonds_missing_per_nm2": 13.4, "shortest_distances_A": {"bicrystal": {"Mo–Mo": 2.41}, "bulk": {"Mo–Mo": 2.73}}}, "structure_at_3.36_guests_per_nm2": {"guest's_place_among_the_atoms_between_counted_from_0": 17, "repeat_in_the_plane_A": [[4.4559, 0.0, 0.0], [2.2279, 6.6838, 0.0]], "lower_crystal": {"fills_the_heights_below_A": 3.034, "vectors_A": [[-4.4559, 0.0, 0.0], [-2.2279, -6.6838, 0.0], [-2.2279, -1.4853, 0.5251]], "atoms_A": [["Mo", 2.226, 1.358, 6.447]]}, "atoms_between_A": [["Mo", 4.454, 3.583, 3.292], ["Mo", 2.226, 2.109, 3.824], ["Mo", 4.454, 0.62, 4.338], ["Mo", 4.454, 5.824, 4.867], ["Mo", 2.226, 4.335, 5.395], ["Mo", 4.454, 2.855, 5.923], ["Mo", 2.226, 1.358, 6.433], ["Mo", 2.226, 6.558, 6.971], ["Mo", 4.454, 5.074, 7.516], ["Mo", 2.226, 3.594, 8.029], ["Mo", 4.454, 2.1, 8.501], ["Mo", 2.226, 0.6, 9.065], ["Mo", 2.226, 5.83, 9.599], ["Mo", 4.454, 4.361, 10.2], ["Mo", 2.226, 2.781, 10.534], ["Mo", 4.454, 1.466, 11.035], ["Mo", 4.454, 6.615, 11.85], ["Ag", 2.226, 4.822, 12.158], ["Mo", 4.454, 0.709, 13.336], ["Mo", 2.226, 2.234, 13.422], ["Mo", 4.454, 3.736, 13.896], ["Mo", 2.226, 5.186, 14.727], ["Mo", 2.226, -0.005, 15.164], ["Mo", 4.454, 1.557, 15.684], ["Mo", 2.226, 3.001, 16.144], ["Mo", 4.454, 4.475, 16.699], ["Mo", 2.226, 5.966, 17.272], ["Mo", 2.226, 0.775, 17.759], ["Mo", 4.454, 2.266, 18.278], ["Mo", 2.226, 3.747, 18.812], ["Mo", 4.454, 5.236, 19.343], ["Mo", 4.454, 0.041, 19.862], ["Mo", 2.227, 1.529, 20.392], ["Mo", 4.454, 3.009, 20.908], ["Mo", 2.227, 4.495, 21.441], ["Mo", 4.454, 5.979, 21.957], ["Mo", 4.455, 0.774, 22.488]], "upper_crystal": {"fills_the_heights_above_A": 22.748, "vectors_A": [[4.4559, 0.0, 0.0], [2.2279, 6.6838, 0.0], [2.2279, 1.4853, 0.5251]], "atoms_A": [["Mo", 4.455, 5.234, 19.335]]}}, "run_times": ["r²SCAN relaxation between two leads, in our DFT code (63 atoms): 13 s on one H200.", "r²SCAN relaxation of a bicrystal and its third vector, in our DFT code (144 atoms): 16 s on one H100.", "r²SCAN relaxation of a bicrystal and its third vector, in our DFT code (144 atoms): 137 s on 32 vCPUs (AMD EPYC 9755).", "r²SCAN relaxation between two leads, in our DFT code, 2 runs (63 to 186 atoms): 109 to 640 s each on 32 vCPUs (AMD EPYC 9755).", "r²SCAN transmission in our DFT code, 3 runs (95 to 282 atoms): 70 to 778 s each on one H100.", "PBEsol transmission in our DFT code, 2 runs (95 to 282 atoms): 102 to 624 s each on one H100.", "LAK transmission in our DFT code, 3 runs (95 to 282 atoms): 82 to 796 s each on one H100.", "PBEsol transmission in our DFT code (95 atoms): 1,348 s on 32 vCPUs (Intel Xeon).", "r²SCAN relaxation of a bicrystal and its third vector, in our DFT code, 2 runs (48 atoms): 133 to 246 s each on 16 vCPUs (Intel Xeon)."]}